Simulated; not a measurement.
{"step": "Si2H6* → SiH3SiH2* + H*", "covered_by": "iPr-amd*, 2 in the cell, or 1.3 a nm²", "abbreviations": {"iPr-amd": "N,N'-diisopropylacetamidinate, C8H17N2"}, "face": "NiSi(111)", "about": "Part of a network of reactions for the thermal atomic layer deposition of NiSi on itself. The slab was cut from the crystal at rev-vdW-DF2's lattice (a = 5.156, b = 3.364, c = 5.600 Å), and is 8.2 Å thick, with its lowest 57% of atoms held and Ni and Si outermost. In rev-vdW-DF2 it had the lowest surface energy, by only 1 to 3%, of 39 endings of 9 low-index faces that aren't polar, each in its smallest cell, at chemical potentials midway between those of the film's equilibria with its two neighbouring solids. In rev-vdW-DF2's tests of this slab with Cl, CO and an adatom, a finer k-mesh than the energies' moved an energy of adsorption by up to 0.01 eV (0.8%), a wider cell (where the site was the same) by 0.009 eV (0.7%), and more held layers by 0.03 eV (2.3%), where the percentages are of those energies' mean size.", "method": "Plane-wave PAW DFT in our DFT code. rev-vdW-DF2 made the structures and vibrations, from starts that learned potentials proposed, and r²SCAN+rVV10, optB88-vdW and RPBE are single points on those structures. optB88-vdW is close kin to rev-vdW-DF2, so their agreement shows little. RPBE has no dispersion, so it binds large fragments too weakly, to the slab and to each other. A star marks what is adsorbed. Energies are electronic, with no zero-point energy unless they say so. PET-MAD ran with D3 dispersion. The slab is Ni56Si64, with its lowest 68 atoms held, in a cell of 1.54 nm² by 25 Å, with a dipole correction. Its k-mesh is 2×2 shifted for structures and 3×3 shifted for energies, which are extrapolated from a Gaussian smearing of 0.2 eV. Each energy had a search for lower electronic states. rev-vdW-DF2's also tested for a magnet, and the other methods have spin only where it found one. In a bond or a structure the slab's atoms are marked (s) and the layer's (l), and z is from the slab's highest atom under the layer alone. Atoms count as bonded within 1.22 times the sum of their covalent radii plus 0.1 Å, and hollows of different stacking aren't told apart. Wavenumbers are with the slab held still, so by the reduced mass the stretch of a bond to one of its atoms is too low, by up to about half where that atom is much the lighter. The layer is held still too, so the stretch of a heavy atom's bond to one of its light atoms can be several times too low. The layer's copies are spectators, and whatever the equation names is added to them. Every structure has that same count, which stay whole on the slab but are arranged anew, and its energy is taken against the layer alone, as its own search arranged it, which needn't be the lowest way. What is added can squeeze the spectators into the rest of a small cell, which can cost more than on a wide face at this coverage. Only a metal atom that is added, bare or in a complex, may bond to spectators, and not if one of its ligands is their like. Any other bond to one counts as another species, and so as another step. Whether such a layer would form, or last at a process's temperature, isn't tested here. Each reactant and product is at its lowest found, in a cell of its own with the whole layer. But Si2H6* was sought by landing the free molecule, so a lower form may lie behind a barrier. A path may pass through such a form, and the values still count from the given one.", "the_layer_alone_in_rev-vdW-DF2": {"copies_by_their_bonds": {"N to 1 Ni; N to 1 Si": 2}}, "search": "The learned potential PET-MAD began 18 scans and 40 guesses with the bonds half made, tried tops in 64 further arrangements of the spectators, and refined the lowest. DFT tried 3 of its lowest paths, and a lower one may exist. Moves between sites, of the spectators too, are taken to be faster than the step.", "known_errors": ["Against 15 barriers of small molecules on Ru, Rh, Ir and NiAl, derived from measurements (three are those of functionals that match molecular beams, one of them RPBE), the mean absolute error was 0.41 eV (46% of the mean size) in rev-vdW-DF2, 0.50 (55%) in r²SCAN+rVV10, 0.35 (39%) in optB88-vdW and 0.16 (18%) in RPBE. On average rev-vdW-DF2 put the 7 from the gas 0.56 eV (77%) too low, the 5 splittings on the surface 0.29 eV (31%) too low and the 3 recombinations 0.28 eV (22%) too high. In rev-vdW-DF2, 29 differences between them of over 0.2 eV (0.87 on average) were 58% off, and 86% had the right sign. So rev-vdW-DF2 missed our pass mark (0.2 eV and 25%, with differences under 50% off and 85% right in sign). RPBE met it. Trends between faces are barely tested. No measured case had a halogen, a precursor or a large ligand, or was on Mo or a silicide.", "That check is of clean faces. Among spectators only two values were checked, water's binding among O on Ru and CO's barrier to burning among O on Rh (with 0.44 of a layer, against the measured 0.5), and the mean absolute error was 0.18 eV (20% of the mean size) in rev-vdW-DF2, 0.33 (37%) in r²SCAN+rVV10, 0.18 (21%) in optB88-vdW and 0.27 (30%) in RPBE. These are too few for a pass.", "A lower arrangement may exist. A fragment that is no step's reactant has seldom had such a start.", "Of 161 random states and tops on covered faces, a search twice as long from another seed found one lower by over 0.1 eV for 29 (18%), by 1.12 eV at most, and only a higher one for 25. It found one for 1 of the 2 that had none.", "In 14 random cases with no spin in the narrower cells, VASP's r²SCAN+rVV10 gave the saddles' heights over their two ends within 0.008 eV of this program's on average (1.0% of their mean size), and 0.04 eV at worst."], "outcome": "On the lowest proposed path DFT found no saddle, and its start relaxed straight to the products. The top is no stationary point: DFT relaxed it with its reacting coordinates held where PET-MAD's path was highest, and with springs on any other bond within the adsorbate that was about to part.", "top_above_the_reactants_eV": {"covered": {"rev-vdW-DF2": 0.28, "r²SCAN+rVV10": 0.0, "optB88-vdW": 0.49, "RPBE": 0.81, "range": "0.81 eV, 205% of their mean size (0.49 eV without RPBE)"}, "clean": {"rev-vdW-DF2": -0.01, "r²SCAN+rVV10": -0.08, "optB88-vdW": -0.05, "RPBE": -0.1}}, "top_above_the_free_molecule_eV": {"covered": {"rev-vdW-DF2": -0.17, "r²SCAN+rVV10": -0.44, "optB88-vdW": -0.1, "RPBE": 1.06, "range": "1.50 eV, 339% of their mean size (0.34 eV without RPBE)", "signs": "differ, but only by RPBE's"}, "clean": {"rev-vdW-DF2": -0.46, "r²SCAN+rVV10": -0.67, "optB88-vdW": -0.36, "RPBE": 0.28}}, "top_above_the_products_eV": {"covered": {"rev-vdW-DF2": 1.57, "r²SCAN+rVV10": 1.66, "optB88-vdW": 1.74, "RPBE": 1.42, "range": "0.32 eV, 20% of their mean size (0.17 eV without RPBE)"}, "clean": {"rev-vdW-DF2": 1.24, "r²SCAN+rVV10": 1.26, "optB88-vdW": 1.4, "RPBE": 1.31}}, "reaction_energy_eV": {"covered": {"rev-vdW-DF2": -1.29, "r²SCAN+rVV10": -1.66, "optB88-vdW": -1.26, "RPBE": -0.61, "range": "1.05 eV, 87% of their mean size (0.40 eV without RPBE)", "signs": "agree"}, "clean": {"rev-vdW-DF2": -1.25, "r²SCAN+rVV10": -1.34, "optB88-vdW": -1.45, "RPBE": -1.41}}, "rates": {"about": "By transition-state theory, at kT/h over the highest in free energy of the top and the two sides, with no tunnelling, diffusion or count of equivalent paths. Where two fragments meet, a constant is per site, and is to be multiplied by both coverages. The adsorbate's atoms vibrate harmonically on a rigid slab, with imaginary modes and those under 50 cm⁻¹ raised to that, which understates the entropy of what is loosely bound. They leave out the layer's own vibrations and the entropy of its arrangements.", "°C": [200, 300, 400], "forward": {"rev-vdW-DF2_zero_point_change_to_the_top_eV": -0.1, "rev-vdW-DF2_prefactor_over_the_top_at_300_°C_per_s": "6.2e+11", "log10_rate_constant_per_s": {"rev-vdW-DF2": [9.9, 10.2, 10.5], "r²SCAN+rVV10": [12.9, 12.7, 12.6], "optB88-vdW": [7.7, 8.4, 8.9], "RPBE": [4.2, 5.6, 6.5], "range": [8.7, 7.1, 6.1], "range_without_RPBE": [5.2, 4.3, 3.7]}}, "backward": {"rev-vdW-DF2_zero_point_change_to_the_top_eV": -0.09, "rev-vdW-DF2_prefactor_over_the_top_at_300_°C_per_s": "6.9e+12", "log10_rate_constant_per_s": {"rev-vdW-DF2": [-3.0, -0.2, 1.8], "r²SCAN+rVV10": [-3.9, -1.0, 1.1], "optB88-vdW": [-4.9, -1.7, 0.5], "RPBE": [-1.4, 1.1, 2.9], "range": [3.5, 2.8, 2.4], "range_without_RPBE": [1.9, 1.5, 1.3]}}, "from_the_gas": {"about": "Of an ideal gas that is trapped at every collision, and then either leaves or takes this step, on 15 sites a nm². It assumes a free way to where the path begins, which may be a ready hole in the layer, so the real chance may be orders of magnitude lower.", "collisions_per_site_and_s_at_10_Pa": [10000.0, 9300.0, 8600.0], "log10_chance_per_collision_if_the_way_in_is_free": {"rev-vdW-DF2": [-1.2, -1.4, -1.6], "r²SCAN+rVV10": [0.0, 0.0, -0.1], "optB88-vdW": [-1.9, -2.0, -2.1], "RPBE": [-14.3, -12.3, -10.8], "range": [14.3, 12.3, 10.7], "range_without_RPBE": [1.9, 2.0, 2.0]}}}, "in_rev-vdW-DF2": {"apart": {"Si2H6*": "it lies clear of the slab", "H*": "H to 1 Si", "SiH3SiH2*": "Si to 1 Si"}, "along_the_path": {"top": {"eV_against_the_top_on_the_structures_mesh": 0.0, "parting_Si5–H6_Å": 1.66, "bonded": "Si to 1 Ni and 1 Si; H to 1 Si; H to 1 Ni"}, "after": {"eV_against_the_top_on_the_structures_mesh": -0.95, "parting_Si5–H6_Å": 2.73, "bonded": "Si to 1 Ni and 1 Si; H to 1 Si"}}, "at_the_top": {"bonds_to_the_slab_Å": {"Si5–Ni(s)": [2.21], "Si5–Si(s)": [2.55], "H6–Si(s)": [1.79], "H7–Ni(s)": [1.54]}, "own_bonds_Å": {"Si1–H2": 1.49, "Si1–H3": 1.5, "Si1–H4": 1.5, "Si1–Si5": 2.35, "Si5–H6": 1.66, "Si5–H8": 1.51}, "bader_charge_e": -0.28, "bader_charges_e": {"Si1": 1.97, "H2": -0.65, "H3": -0.66, "H4": -0.65, "Si5": 1.24, "H6": -0.66, "H7": -0.23, "H8": -0.64}, "work_function_eV": {"the_layer_alone": 3.34, "with_it": 3.11}, "wavenumbers_cm-1": "524i 42 53 89 119 182 266 402 437 465 482 545 696 706 831 889 904 966 1392 1665 2052 2083 2127 2150", "to_the_nearest_spectators_Å": ["H6–H(l) 2.25", "Si5–H(l) 2.91"], "structure_Å": "Si1 0.00 0.00 3.25; H2 -0.35 1.45 3.21; H3 0.32 -0.35 4.68; H4 -1.19 -0.81 2.82; Si5 1.83 -0.48 1.85; H6 2.34 1.06 1.48; H7 1.78 -2.28 1.10; H8 3.05 -0.80 2.67; Ni(s) 1.65 -1.39 -0.16; Si(s) 2.86 0.66 -0.19; H(l) 3.83 2.74 1.53; H(l) 2.51 -3.03 3.07"}}, "notes": ["Si2H6* is bound differently on the clean face (Si to 2 Ni and 1 Si; H to 1 Ni (×2)), so the two faces' values are of unlike states.", "Some of the clean face's values are from a cell of another width.", "The clean face's top is no saddle.", "Where a top lies below the reactants or the products, the barrier is only the rise to the higher of those.", "In RPBE the reactant lies above the free molecule at this structure, so barriers and rates from that state mean little there."], "doubts": ["The barrier to getting through the layer from the gas has no estimate here, and may be what limits this step.", "Some of these results are doubtful; see the notes after them."], "notes_on_the_results": {"doubts": ["In rev-vdW-DF2 1 of 5 starts of Si2H6* didn't stay as they were. The lowest of those became SiH3SiH2* + H*, 0.69 eV below the given state, which may be short-lived.", "In rev-vdW-DF2 3 of 5 starts of Si2H6* on the clean face didn't stay as they were. The lowest of those became SiH3SiH2* + H*, 0.91 eV below the given state, which may be short-lived.", "Another path has a saddle in rev-vdW-DF2, at +0.16 eV from this top."]}, "run_times": ["a search for a fragment's layers with the learned potential PET-MAD (228 atoms): 4,192 s on 16 vCPUs (AMD EPYC).", "anneals by molecular dynamics, and relaxations with a learned potential, and not DFT (174 atoms): 88 s on one shared H100.", "relaxations with a learned potential, and not DFT (174 atoms): 2 s on one shared H100.", "rev-vdW-DF2 relaxation of a slab in our DFT code, 5 runs (174 atoms): 318 to 822 s each on 16 vCPUs (AMD EPYC, Intel Xeon).", "rev-vdW-DF2 single point on a slab in our DFT code, with a search for lower electronic states, 4 runs (174 to 182 atoms): 63 to 1,971 s each on 16 vCPUs (AMD EPYC, Intel Xeon).", "a search for a fragment's poses with the learned potential PET-MAD (128 atoms): 842 s on 16 vCPUs (Intel Xeon).", "a search for a step's saddles with the learned potential PET-MAD, 2 runs (128 to 182 atoms): 929 to 3,068 s each on 16 vCPUs (AMD EPYC).", "a search for a fragment's poses among spectators with the learned potential PET-MAD (182 atoms): 2,469 s on 16 vCPUs (AMD EPYC).", "rev-vdW-DF2 search for a saddle and its ends in our DFT code, with the learned potential PET-MAD choosing the steps (182 atoms): 5,352 s on 16 vCPUs (Intel Xeon).", "r²SCAN+rVV10 single point on a slab in our DFT code, with a search for lower electronic states, 2 runs (174 to 182 atoms): 299 to 329 s each on 16 vCPUs (AMD EPYC).", "optB88-vdW single point on a slab in our DFT code, with a search for lower electronic states, 2 runs (174 to 182 atoms): 89 to 195 s each on 16 vCPUs (AMD EPYC).", "RPBE single point on a slab in our DFT code, with a search for lower electronic states, 2 runs (174 to 182 atoms): 79 to 218 s each on 16 vCPUs (AMD EPYC, Intel Xeon).", "rev-vdW-DF2 force constants of an adsorbate by finite differences in our DFT code, 2 runs (182 atoms): 773 to 864 s each on 16 vCPUs (AMD EPYC)."]}